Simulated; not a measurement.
{"formula": "Ba3CoO5", "space_group": "I4/mcm", "property": "refractive index and optical absorption", "method": {"name": "r²SCAN+U by independent particles, moved to HSE06's gap, without excitons, local fields, phonons or spin–orbit coupling", "program": "dft", "known_error": "We have no test on magnets, and in our tests on 54 other crystals with direct gaps over 1.2 eV, it missed the refractive index measured below the gap by 3% on average."}, "notes": ["The onsets share the error of HSE06's gap. In our tests on 44 magnetic insulators of 3d metals, HSE06 missed the measured gap, mostly an edge of absorption, by 0.7 eV on average, and was usually too wide.", "The remaining notes are on the crystal's structure and ground state.", "In our tests on oxides, the gap in r²SCAN with a U missed measured ones by 0.5 eV on average, and was about as often too wide as too narrow.", "r²SCAN+U can choose the wrong magnetic order, or give one to a crystal that really has none."], "caution": "Some of these results are doubtful; see the notes after them.", "structure": {"cell": {"a": 7.282, "c": 11.655}, "sites": [["Ba", "4a", 0, 0, 0.25], ["Ba", "8h", 0.1763, 0.6763, 0], ["Co", "4b", 0, 0.5, 0.25], ["O", "4c", 0, 0, 0], ["O", "16l", 0.1382, 0.6382, 0.3434]], "relaxed_in": "r²SCAN+U (U = 2.3 eV on Co)", "starting_structure": "a calculated one from the Materials Project"}, "values": {"refractive_index_at_long_wavelengths": 2.08, "electronic_permittivity": 4.33, "refractive_index_at_589_nm": 2.28, "refractive_index_at_589_nm_by_polarisation": {"across c": 2.24, "along c": 2.35}, "birefringence_at_long_wavelengths": 0.046, "birefringence_at_589_nm": 0.107, "abbe_number": null, "onset_of_direct_absorption_at_1_per_μm_eV": 2.16, "onset_above_band_gap_eV": 0.1, "onset_of_direct_absorption_at_10_per_μm_eV": 3.02, "direct_absorption_at_589_nm_per_μm": 0.14, "efficiency_of_an_ideal_solar_cell_0.5_μm_thick_by_direct_absorption_percent": 18.0}, "ground_state": {"method": "r²SCAN+U", "program": "dft", "energy_above_hull_meV_per_atom": 0, "magnetic_order": "antiferromagnetic"}, "notes_on_the_results": {"notes": ["Every transition is moved up by 1.09 eV, which makes the least direct gap 2.07 eV, as in HSE06. That is also its band gap.", "The transition across r²SCAN+U's least direct gap is forbidden or nearly so: its Kane energy 2|p|²/m is under 0.01 eV. No transition at that point up to 3.0 eV higher has a mean Kane energy of 1 eV.", "The polarisations' onsets lie close together: their spread, from where one reaches 1 per μm to where all do, is 0.03 eV.", "Up to 9 eV, the mean ε₂, smoothed, has 6 peaks, of which the lowest in energy and the most prominent are 0.86 at 2.6 eV, 2.8 at 3.9 eV, 2.5 at 4.8 eV and 3.6 at 6.9 eV.", "Light of 589 nm lies above the direct gap, so the index there is the real part of a complex one, which we haven't tested and which can change fast with the wavelength. The mean index rises by 0.1334 from 656 to 486 nm, for an Abbe number of 9.6, which doesn't count, since the crystal absorbs at or near those wavelengths.", "Sunlight (AM1.5G) offers 13.2 mA/cm² above the band gap of 2.07 eV, of which a film 500 nm thick on a mirror, with no reflection at its front, absorbs 11.1. With only the radiative loss of a perfect absorber with that gap, a film's efficiency would be 18.0%. That is as uncertain as the absorption near the edge.", "The shift exceeds the gap that it corrects, so the strength of the absorption near the edge is uncertain. Where that absorption is strong, the index is uncertain too, even at long wavelengths. In a magnet one shift for all transitions is crude, and those within an ion's own shell, which colour many such crystals, are missing."]}, "run_times": {"this_property": ["HSE06 single point with band energies (36 atoms, 18 k-points, bands at 4 k-points, spin-polarised): 49 s on 32 vCPUs (AMD EPYC).", "r²SCAN+U single point with independent-particle optics, 2 runs (36 atoms, 64 k-points, spin-polarised): 48 s (1 k-point for the optics, 128 empty bands) and 53 min (204 empty bands) on 16 vCPUs (AMD EPYC).", "Together these used 15 vCPU-hours."]}}